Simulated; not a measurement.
{"formula": "CaCoF6", "space_group": "R-3", "property": "phonon spectrum", "method": {"name": "harmonic phonons by finite displacements in r²SCAN+U", "program": "The DFT code for the forces and phonopy 4.13 for the interpolation, with our own scripts for the force constants and sums", "known_error": "In our tests of r²SCAN on magnetic insulators, mostly with a U, the highest optical frequency at Γ, without any longitudinal shift, was typically 1% from the measured one and at worst 35% (17 crystals), and the entropy, which lacks the spins' part, up to 22% too low (4)."}, "notes": ["The force constants are from frozen waves at 4 distinct wavevectors, on a superlattice that is at least 10 Å across.", "The LO–TO splitting is from Born charges and ε∞ found by perturbation theory with PBEsol+U, on the crystal as relaxed in PBEsol+U, with a U of 3.32 eV on Co, so the longitudinal modes and the highest frequency are less sure than the rest.", "The optical frequencies at Γ are without the shift of the longitudinal modes.", "The sums over the modes are given whether or not the crystal survives to each temperature, and leave out anharmonicity, thermal expansion and the spins' part.", "An instability between the calculated wavevectors could be missed, as could a weak one to a uniform strain.", "The Debye temperature is that of a Debye spectrum with the same mean frequency, and can lie far from the usual one, which rests on the sound waves.", "The dispersion's lines are in the reciprocal axes of the conventional cell, and run from Γ up to the wave that doubles the primitive cell. A point with * is interpolated, which is least sure for the lowest branches, and can make a real mode imaginary. At ζ = 0 the longitudinal modes have their shift for that direction.", "Wavevectors q are in the reciprocal axes of the conventional cell.", "The remaining notes are on the crystal's structure and ground state.", "In our tests on five chlorides and bromides, the gap in r²SCAN with a U was up to 1.5 eV too narrow. We have tested no fluoride, whose gap may be several eV too narrow.", "r²SCAN+U can choose the wrong magnetic order, or give one to a crystal that really has none."], "caution": "The crystal's structure or ground state is in some doubt; see the notes after the results.", "structure": {"cell": {"a": 5.105, "c": 13.934}, "sites": [["Ca", "3a", 0, 0, 0], ["Co", "3b", 0, 0, 0.5], ["F", "18f", -0.0097, 0.2807, 0.5737]], "relaxed_in": "r²SCAN+U (U = 2.3 eV on Co)", "starting_structure": "a calculated one from the Materials Project"}, "values": {"has_imaginary_modes": false, "highest_frequency_cm-1": 698, "optical_frequencies_at_gamma_cm-1": [117, 117, 173, 180, 180, 186, 243, 243, 303, 307, 315, 315, 339, 373, 373, 492, 492, 610, 611, 623, 623], "highest_longitudinal_frequency_at_gamma_cm-1": 698, "frequencies_at_zone_boundary_cm-1": {"q = (0, 1/2, 1)": [39, 59, 74, 86, 106, 151, 188, 189, 195, 251, 252, 283, 306, 308, 322, 344, 373, 376, 488, 527, 608, 618, 639, 659], "q = (1/2, 0, 1/2)": [48, 53, 75, 101, 115, 126, 196, 204, 226, 242, 271, 292, 294, 319, 330, 338, 361, 374, 483, 495, 613, 613, 635, 692], "q = (0, 0, 3/2)": [62, 62, 79, 99, 99, 134, 197, 197, 232, 232, 255, 305, 322, 322, 328, 339, 365, 365, 481, 481, 615, 632, 632, 693]}, "dispersion_cm-1": {"(ζ, 0, 0)": {"ζ = 0": [0, 0, 0, 117, 117, 173, 180, 186, 202, 243, 270, 303, 307, 315, 315, 339, 373, 389, 492, 492, 610, 611, 623, 698], "ζ = 3/8*": [37, 68, 72, 94, 110, 131, 194, 197, 233, 235, 260, 291, 303, 315, 332, 336, 367, 375, 489, 495, 610, 615, 635, 689], "ζ = 3/4*": [53, 58, 66, 103, 117, 122, 193, 197, 229, 246, 252, 300, 306, 320, 326, 335, 365, 375, 487, 494, 611, 629, 637, 677], "ζ = 9/8*": [49, 69, 74, 99, 108, 129, 190, 194, 230, 243, 252, 301, 317, 319, 325, 339, 367, 372, 484, 490, 612, 631, 632, 686], "ζ = 3/2": [39, 59, 74, 86, 106, 151, 188, 189, 195, 251, 252, 283, 306, 308, 322, 344, 373, 376, 488, 527, 608, 618, 639, 659]}, "(ζ, ζ, 0)": {"ζ = 0": [0, 0, 0, 117, 117, 173, 180, 186, 202, 243, 270, 303, 307, 315, 315, 339, 373, 389, 492, 492, 610, 611, 623, 698], "ζ = 1/6*": [35, 55, 77, 93, 107, 140, 188, 200, 223, 238, 266, 295, 300, 318, 325, 338, 369, 377, 488, 495, 610, 614, 633, 691], "ζ = 1/4*": [47, 57, 65, 107, 110, 126, 190, 200, 234, 240, 259, 289, 298, 322, 325, 337, 368, 372, 486, 500, 609, 616, 641, 682], "ζ = 1/3*": [41, 55, 66, 104, 117, 123, 191, 193, 236, 244, 250, 286, 299, 318, 324, 338, 370, 373, 484, 509, 608, 618, 648, 668], "ζ = 1/2": [39, 59, 74, 86, 106, 151, 188, 189, 195, 251, 252, 283, 306, 308, 322, 344, 373, 376, 488, 527, 608, 618, 639, 659]}, "(0, 0, ζ)": {"ζ = 0": [0, 0, 0, 117, 117, 173, 180, 180, 222, 243, 243, 303, 315, 315, 323, 363, 373, 373, 492, 492, 610, 623, 623, 692], "ζ = 3/8*": [30, 30, 40, 112, 112, 159, 183, 183, 233, 242, 242, 302, 316, 316, 322, 360, 372, 372, 490, 490, 611, 624, 624, 692], "ζ = 3/4*": [53, 53, 72, 102, 102, 138, 188, 188, 240, 240, 248, 300, 318, 318, 322, 354, 369, 369, 486, 486, 613, 627, 627, 692], "ζ = 9/8*": [62, 62, 82, 98, 98, 131, 194, 194, 235, 235, 255, 303, 321, 321, 324, 345, 366, 366, 483, 483, 614, 630, 630, 693], "ζ = 3/2": [62, 62, 79, 99, 99, 134, 197, 197, 232, 232, 255, 305, 322, 322, 328, 339, 365, 365, 481, 481, 615, 632, 632, 693]}}, "density_of_states": {"bin_width_cm-1": 40, "percent_of_modes": [1, 11, 8, 4, 8, 6, 7, 12, 9, 8, 0, 0, 8, 0, 0, 11, 4, 2]}, "mean_frequency_cm-1": 311, "mean_frequency_by_element_cm-1": {"Ca": 208, "Co": 390, "F": 316}, "debye_temperature_of_the_mean_frequency_K": 598, "widest_gap_cm-1": 92, "branch_groups": [{"branches": 6, "range_cm-1": [0, 173], "kinetic_energy_percent": {"F": 74, "Co": 16, "Ca": 10}}, {"branches": 5, "range_cm-1": [180, 274], "kinetic_energy_percent": {"F": 61, "Ca": 37}}, {"branches": 7, "range_cm-1": [283, 389], "kinetic_energy_percent": {"F": 84}}, {"branches": 2, "range_cm-1": [481, 527], "kinetic_energy_percent": {"F": 99}}, {"branches": 4, "range_cm-1": [607, 698], "kinetic_energy_percent": {"F": 67, "Co": 33}}], "zero_point_energy_meV_per_atom": 57.9, "vibrational_free_energy_meV_per_atom": {"50 K": 57, "100 K": 55, "200 K": 43, "298 K": 22, "600 K": -78, "1000 K": -267}, "vibrational_entropy_J_per_K_mol_atoms": {"50 K": 2.7, "100 K": 7.3, "200 K": 16.3, "298 K": 23.6, "600 K": 39.0, "1000 K": 51.3}, "isochoric_heat_capacity_J_per_K_mol_atoms": {"50 K": 4.3, "100 K": 9.4, "200 K": 16.6, "298 K": 20.1, "600 K": 23.5, "1000 K": 24.4}, "isochoric_specific_heat_at_298_K_J_per_g_K": 0.754, "mean_on_site_force_constant_N_per_m": {"Ca": 124, "Co": 734, "F": 149}, "rms_displacement_along_one_axis_at_298_K_Å": {"Ca": 0.132, "Co": 0.108, "F": 0.156}, "rms_displacement_along_one_axis_at_0_K_Å": {"Ca": 0.055, "Co": 0.041, "F": 0.07}, "rms_displacement_by_axis_at_298_K_Å": {"Ca": {"c": 0.122, "perpendicular to c": 0.136}, "Co": {"c": 0.098, "perpendicular to c": 0.113}, "F": {"c": 0.156, "perpendicular to c": 0.157}}}, "ground_state": {"method": "r²SCAN+U", "program": "dft", "energy_above_hull_meV_per_atom": 0, "magnetic_order": "ferromagnetic", "kind_of_order_is_decided_in_this_method": false}, "notes_on_the_results": {"notes": ["The zone's boundary is listed only where a wave doubles the cell. The softest mode there has 51% of its kinetic energy on F, 29% on Co and 20% on Ca, and moves the atoms mostly perpendicular to c.", "The forces are those of its calculated ferromagnetic order at 0 K.", "The remaining notes are on the crystal's structure and ground state.", "The magnetic order is undecided, since the lowest states are too close to rank with confidence.", "The gap depends on the order: in r²SCAN+U and on the same k-points, another state, with opposed spins and no net moment, has a gap that is 0.14 eV wider."]}, "run_times": {"this_property": ["r²SCAN+U single point (8 atoms, 6×6×6 k-mesh, spin-polarised): 18 s on 4 vCPUs (AMD EPYC).", "r²SCAN+U single point, 42 runs (spin-polarised): from 14 s (8 atoms, 6×6×6 k-mesh) to 39 s (16 atoms, 108 k-points) on 16 vCPUs, summing to 16 min.", "PBEsol+U single point, 5 runs (8 atoms, spin-polarised): from 5 s (4×4×4 k-mesh, light settings) to 15 s (7×7×7 k-mesh) on 4 vCPUs (AMD EPYC), summing to 40 s.", "PBEsol+U search for the lowest filling of the orbitals, 2 runs (8 atoms, 3×3×3 k-mesh, spin-polarised, light settings): 4 to 18 s each on 4 vCPUs (AMD EPYC).", "PBEsol+U relaxation (8 atoms, 98 k-points, spin-polarised, 6 steps): 15 s on 4 vCPUs (AMD EPYC).", "PBEsol+U single point with band energies, 2 runs (8 atoms, 7×7×7 k-mesh, spin-polarised): 14 s (bands at 26 k-points) and 21 s (bands at 92 k-points) on 4 vCPUs (AMD EPYC).", "PBEsol+U DFPT permittivity and Born charges with their ground state (8 atoms, 162 k-points, further k-points of its own for the field's response, spin-polarised): 20 s on 16 vCPUs (AMD EPYC).", "phonopy, phonon spectrum and thermal properties from given force constants (8 atoms): 3 s on 4 vCPUs (AMD EPYC).", "phonopy, phonon density of states from given force constants (8 atoms): 2 s on 4 vCPUs (AMD EPYC).", "phonopy, phonon dispersion from given force constants (8 atoms): 1 s on 4 vCPUs (AMD EPYC).", "Together these used 4.6 vCPU-hours."]}}